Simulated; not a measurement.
{"formula": "LiTlSrCl4", "space_group": "P2_1/m", "property": "refractive index and optical absorption", "method": {"name": "r²SCAN with spin–orbit coupling, by independent particles, with the shift that would give HSE06's gap without the coupling, and without excitons, local fields or phonons", "program": "dft", "known_error": "In our tests it missed 15 measured gaps of compounds of Tl, Pb or Bi by 0.4 eV on average, mostly too low, and eight refractive indices were 4% too high."}, "notes": ["Each transition is smeared by 0.1 eV, which limits how well an onset is placed.", "In our tests on five halides of Tl or Pb, HSE06's gap with the coupling was 0.4 to 1.0 eV narrower than the measured one.", "The remaining notes are on the crystal's structure and ground state.", "Without spin–orbit coupling, the gap in r²SCAN+rVV10 of a halide of Tl or Pb is typically about 10% too narrow.", "With spin–orbit coupling a gap in r²SCAN+rVV10 is usually too narrow, so it needn't be nearer the real one than the gap without."], "structure": {"cell": {"a": 6.744, "b": 6.728, "c": 8.623, "beta": 109.21}, "sites": [["Li", "2e", 0.2173, 0.25, 0.3014], ["Tl", "2e", 0.7332, 0.25, 0.9368], ["Sr", "2e", 0.7705, 0.25, 0.4449], ["Cl", "2e", 0.4218, 0.25, 0.1367], ["Cl", "2e", 0.4259, 0.25, 0.5764], ["Cl", "4f", 0.0153, 0.4949, 0.7257]], "relaxed_in": "r²SCAN+rVV10", "starting_structure": "a calculated one from the Alexandria database"}, "values": {"refractive_index_at_long_wavelengths": 1.81, "electronic_permittivity": 3.27, "refractive_index_at_589_nm": 1.85, "refractive_index_at_589_nm_by_polarisation": {"along b": 1.83, "nearly perpendicular to the bc plane": 1.83, "at 6° from c": 1.88}, "birefringence_at_long_wavelengths": 0.049, "birefringence_at_589_nm": 0.053, "abbe_number": 30, "onset_of_direct_absorption_at_1_per_μm_eV": 5.29, "onset_above_band_gap_eV": 0.21, "onset_of_direct_absorption_at_10_per_μm_eV": 5.34, "direct_absorption_at_589_nm_per_μm": 0, "efficiency_of_an_ideal_solar_cell_0.5_μm_thick_by_direct_absorption_percent": 0.0}, "ground_state": {"method": "r²SCAN+rVV10", "program": "dft", "energy_above_hull_meV_per_atom": 54, "magnetic_order": "none"}, "notes_on_the_results": {"notes": ["Every transition is moved up by 0.55 eV, which without the coupling would make the least direct gap 5.65 eV, as in HSE06. The coupling narrows r²SCAN's least direct gap by 0.36 eV, to 4.73 eV, which the shift makes 5.29 eV. It narrows r²SCAN's band gap by 0.37 eV, and the same change turns the 5.44 eV in HSE06 into 5.07 eV.", "All polarisations reach 1 per μm together, at 5.29 eV.", "Up to 12 eV, the mean ε₂, smoothed by 0.1 eV, has peaks of 3.3 at 6.7 eV, 4.2 at 7.5 eV and 3.4 at 10.2 eV.", "Without the coupling, by the same functional and shift, absorption would reach 1 per μm at 5.65 eV, which is 0.21 eV above its band gap of 5.44 eV; the spread between polarisations would be 0.10 eV; the index at 589 nm would be 1.83; the Abbe number would be 32.9; a film's efficiency would be 0.0%."]}, "run_times": {"this_property": ["r²SCAN single point, 2 runs (14 atoms): 13 s (24 k-points) and 29 s (96 k-points) on 4 vCPUs (Intel Xeon).", "r²SCAN single point with band energies, 2 runs (14 atoms, 24 k-points): 9 s (bands at 44 k-points) and 14 s (bands at 85 k-points) on 16 vCPUs (Intel Xeon).", "r²SCAN single point with band energies (14 atoms, 24 k-points, bands at 34 k-points): 27 s on 4 vCPUs (Intel Xeon).", "HSE06 single point with band energies (14 atoms, 18 k-points, bands at 9 k-points): 23 s on 16 vCPUs (Intel Xeon).", "r²SCAN+SOC single point with band energies (14 atoms, 24 k-points, with a search for the band edges over many further k-points): 16 s on 16 vCPUs (Intel Xeon).", "r²SCAN+SOC single point with independent-particle optics (14 atoms, 30 k-points, 810-point k-mesh for the optics, 262 bands): 12 min on 16 vCPUs (Intel Xeon).", "r²SCAN single point with independent-particle optics (14 atoms, 30 k-points, 810-point k-mesh for the optics, 131 bands): 98 s on 16 vCPUs (Intel Xeon).", "r²SCAN single point with independent-particle optics (14 atoms, 54 k-points, 131 bands, k·p interpolation between the k-points): 94 s on 4 vCPUs (Intel Xeon).", "Together these used 4.2 vCPU-hours."]}}